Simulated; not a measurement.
{"formula": "Sr3EuIrO6", "space_group": "R-3c", "property": "Bader charges", "method": {"name": "r²SCAN, with Bader's analysis of the density", "program": "our DFT code", "known_error": "In our tests on over 100 crystals, our DFT code's and VASP's mean charges of an element differed by 0.01 e in the median, and by about 0.3 e at most, in perchlorates, where our DFT code's match a calculation with all the electrons."}, "notes": ["A Bader charge is not an oxidation state: in a salt it's usually smaller, and in an alloy it also counts how the atoms share the space.", "Our own script averages the atoms' charges, and gives any maximum of the density on a bond between two like atoms of a non-metal or metalloid to those atoms.", "The values leave out spin–orbit coupling.", "The remaining notes are on the crystal's structure and ground state.", "r²SCAN puts Eu's filled 4f levels too high, which narrows the gap of a compound of divalent Eu or closes it, and its volume can be 5% too small. It also binds trivalent Eu too weakly, by about 0.6 eV for each Eu atom beyond its usual error, in our test against measurement.", "The ground state's two gaps alone don't show whether spin–orbit coupling has inverted the bands.", "Beside the open 4f shell of trivalent Ce, Eu or Yb, the gap in r²SCAN usually opens at the 4f levels, and was 4 to 8 times too narrow in our tests on five oxides.", "r²SCAN can choose the wrong magnetic order, or give one to a crystal that really has none."], "caution": "The crystal's structure or ground state is in some doubt; see the notes after the results.", "values": {"mean_charges_e": {"Sr": 1.58, "Eu": 1.8, "Ir": 1.32, "O": -1.31}, "mean_basin_volumes_Å3": {"Sr": 16.3, "Eu": 16.2, "Ir": 12.6, "O": 13.7}}, "structure": {"cell": {"a": 9.804, "c": 11.527}, "sites": [["Sr", "18e", 0.3684, 0, 0.25], ["Eu", "6a", 0, 0, 0.25], ["Ir", "6b", 0, 0, 0], ["O", "36f", 0.0246, 0.1825, 0.3925]], "relaxed_in": "r²SCAN", "starting_structure": "a guess, made by putting other elements into another crystal's structure, and relaxing or resizing it with learned potentials"}, "ground_state": {"method": "r²SCAN", "program": "our DFT code", "energy_above_hull_meV_per_atom": 0, "magnetic_order": "antiferromagnetic"}, "notes_on_the_results": {"notes": ["The remaining notes are on the crystal's structure and ground state.", "Its Eu has a moment of about 6 μB, which marks it as trivalent, or nearly so. The real trivalent ion has no moment in its ground state, since its orbital moment, which is left out here, cancels its spin. r²SCAN also puts its one empty majority-spin 4f level at or just above the Fermi level, which closes any real gap or makes it far too narrow."]}, "run_times": {"this_property": ["Our DFT code, r²SCAN single point with Bader charges (22 atoms, 128 k-points, spin-polarised): 53 s on 16 vCPUs (Intel Xeon)."]}}